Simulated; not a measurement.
{"formula": "Ti3FeC", "space_group": "Cmcm", "property": "magnetic ground state among collinear orders", "method": {"name": "r²SCAN", "program": "dft", "known_error": "On metals of V to Ni other than oxides and halides in our tests, it told rightly whether a magnet has a net moment or is an antiferromagnet in 82 of 96, made strong magnets' net moments 14% too large on average, and gave moments to 13 of 22 that have no magnetic order. Its competing phases and elements may have used any of our builds. Put on one zero, their energies agreed within 0.13 meV per atom in nine of ten, but about one magnetic run in fifty ended in another state."}, "notes": ["The moments are spins alone, and a site's is that within a sphere whose radius is about 0.4 of its atom's shortest bond.", "A label such as Ti2 counts that element's sites, in the structure's order.", "r²SCAN puts the magnetic metals Cr, Fe and Co too low in energy beside many of their compounds, so one that has been made can seem unstable, most of all where that element is among its competing phases.", "Plain r²SCAN's moments in the antiferromagnetic metals that we tested were about right where the measured ones are large, but 1 to 2 μB too high where those are about 2 μB or less. Plain r²SCAN also gives moments, small or large, to many metals that have no magnetic order."], "caution": "Some of these results are doubtful; see the notes after them.", "values": {"magnetic_order": "antiferromagnetic", "kind_of_order_is_decided_in_this_method": true, "net_moment_μB_per_formula_unit": 0.0, "site_moments_μB": {"Ti2": [0.17, -0.17], "Fe": [2.18, -2.18]}, "list_of_orders": [{"order": "spins opposed in none of the Fe–Fe pairs at 3.05 Å, all at 4.39 Å, none at 5.58 Å and all at 6.62 Å", "energy_meV_per_magnetic_atom": -87}, {"order": "spins opposed in none of the Fe–Fe pairs at 3.05 Å, all at 4.39 Å, all at 5.58 Å and none at 6.62 Å", "energy_meV_per_magnetic_atom": -67}, {"order": "the ground state's order (spins opposed in all of the Fe–Fe pairs at 3.05 Å, half at 4.39 Å, half at 5.58 Å and none at 6.62 Å)", "energy_meV_per_magnetic_atom": -64}, {"order": "spins opposed in all of the Fe–Fe pairs at 3.05 Å, half at 4.39 Å, half at 5.58 Å and all at 6.62 Å", "energy_meV_per_magnetic_atom": -57}, {"order": "parallel spins", "energy_meV_per_magnetic_atom": 0}]}, "structure": {"cell": {"a": 3.039, "b": 10.86, "c": 8.146}, "sites": [["Ti", "4c", 0, 0.0518, 0.25], ["Ti", "8f", 0, 0.3697, 0.0476], ["Fe", "4c", 0, 0.7415, 0.25], ["C", "4a", 0, 0, 0]], "relaxed_in": "r²SCAN", "starting_structure": "a guess, made by putting other elements into a known structure and scaling its cell"}, "ground_state": {"method": "r²SCAN", "program": "dft", "energy_above_hull_meV_per_atom": 142}, "notes_on_the_results": {"notes": ["By their coarse meshes of k-points, the list's energies can be several meV off.", "Spins are opposed in all of the Fe–Fe pairs at 3.04 Å and in half at 4.35 Å. The spins form (110) layers 1.5 Å apart, two up and two down.", "This is the lowest state found from 23 collinear starts. The list's distances and energies, per Fe, are from rougher runs with fewer k-points, on one structure close to the final one. With the two compared states relaxed and with the full k-points, this state lies 69 meV per Fe below the state whose large Fe spins are parallel. The order that is lowest in the list ends 1.2 meV per Fe above this one. The list leaves out further states, from −55 up.", "By our own fit to the orders' energies, the couplings compete. So a non-collinear order, which this search leaves out, may be lower.", "In its magnetic order, a distortion strains the crystal by up to 0.5% and shifts atoms by up to 0.03 Å, which is averaged out in the structure that is given."]}}